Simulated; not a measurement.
{"material": "amorphous Ta₇₃Ge₂₀Ga₇ oxide", "family": "optical oxide films and glasses", "design": {"base": "Ta", "second": "Ge", "second_percent": 20, "third": "Ga", "third_percent": 7, "fourth": null, "fourth_percent": 0}, "nominal_atomic_percent": {"Ga": 2.1, "Ge": 6.01, "O": 69.97, "Ta": 21.92}, "method": "One cell of this glass, which learned potentials quenched from the melt and DFT then relaxed. One cell's values scatter about the glass's. Springs kept the hot anions from pairing. So fast a quench leaves more disorder than a real glass has, and the composition may really crystallise or unmix. VASP then calculated the cells in r²SCAN+rVV10 at one k-point, without spin. A cell counts as relaxed if no force is over 0.15 eV/Å. A learned potential proposes how the ions follow a strain or a field, and directions in which it slides are pinned. That can leave one cell's modulus a fifth too high. The moduli are Voigt's averages, an upper bound. Neighbours are counted within 1.32 times the cation's usual distance to its three nearest anions, and their means are over the cations. The mean bond length averages each kind of bond's median. The formation energy is from the elements' crystals and molecules, whose runs had their own cutoff and k-meshes, with no correction. The electrons' responses are plain r²SCAN's. The spectrum is of independent electrons on a finer mesh, with the empty bands raised by HSE06's shift. Tauc's line is fitted where α is 30,000 to 200,000 per cm, and no gap is given where it ends well below the cells' lowest transitions. The index is at 633 nm, from ε∞ in a finite field, with that spectrum's dispersion.", "check_against_measurements": {"summary": "Against measurements on dense films and bulk glasses of oxides and oxynitrides, this method's mean error, and its root-mean-square error in a change, were: density 1% low and 5% (45 cases); Young's modulus 18% low and 21% (29 cases); index 1% high and 3% (34 cases); dielectric constant κ 3% low and 37% (76 cases); Tauc gap 13% low and 23% (31 cases, and 1 with no value). Over amorphous materials of all sorts, they were 1% high and 2% for 50 bond lengths, and 1% high and 13% for 53 coordination numbers. No formation energy or thermal conductivity was compared.", "properties": {"density": {"bar": "met", "least_change_taken_as_resolved": "12%"}, "Young's modulus": {"bar": "missed, with an error in a change of 21% (23% among films), against a bar of 11% and 64% for predicting no change", "least_change_taken_as_resolved": "26%"}, "refractive index": {"bar": "missed, with an error in a change of 4.1% among films, against a bar of 3.5% and 19% for predicting no change", "least_change_taken_as_resolved": "7%"}, "dielectric constant κ": {"bar": "missed, with an error in a change of 37% (45% among films), against a bar of 15% and 90% for predicting no change", "least_change_taken_as_resolved": "57%"}, "Tauc gap": {"bar": "missed, with an error in a change of 23%, against a bar of 9% and 39% for predicting no change", "least_change_taken_as_resolved": "26%"}, "mean bond length": {"bar": "missed, with an error in a change of 2.7% among films, against a bar of 2% and 22% for predicting no change", "least_change_taken_as_resolved": "4%"}, "mean coordination number": {"bar": "missed, with an error in a change of 13% (15% among films), against a bar of 10% and 69% for predicting no change", "least_change_taken_as_resolved": "17%"}}}, "atoms_in_the_cell": {"Ga": 2, "Ge": 6, "O": 70, "Ta": 22}, "density_g_per_cm3": 6.291, "youngs_modulus_gpa": 75.609, "mean_coordination": 5.233, "mean_bond_length_angstrom": 1.913, "formation_energy_ev_per_atom": -2.732, "static_dielectric_constant": 13.789, "refractive_index": 1.945, "tauc_gap_ev": 4.988, "bulk_modulus_gpa": 55.263, "shear_modulus_gpa": 29.721, "electronic_dielectric_constant": 3.645, "hse06_gap_between_levels_at_gamma_ev": 4.785, "failures": [], "structure_from_the_learned_potential": {"cubic_cell_side_angstrom": 11.544, "positions_angstrom": {"Ga": [[6.761, 0.41, 6.778], [9.447, 2.518, 5.195]], "Ge": [[3.402, 10.44, 10.059], [2.271, 5.066, 0.036], [0.09, 0.601, 4.044], [8.234, 2.78, 0.628], [6.957, 11.515, 1.429], [3.688, 7.584, 11.335]], "O": [[10.559, 3.6, 4.297], [0.37, 11.109, 2.62], [1.008, 6.163, 0.567], [10.5, 3.119, 9.45], [9.943, 2.109, 6.932], [9.489, 0.623, 9.397], [0.121, 10.526, 11.357], [10.669, 6.994, 8.228], [2.82, 8.862, 10.565], [1.126, 1.966, 3.943], [7.777, 3.946, 1.881], [3.437, 6.003, 10.66], [5.002, 3.199, 6.342], [1.989, 8.542, 3.845], [8.649, 6.762, 1.189], [3.762, 2.811, 3.813], [1.452, 4.548, 3.513], [3.251, 10.248, 8.331], [11.074, 7.502, 4.297], [7.912, 9.121, 9.562], [9.871, 2.303, 0.747], [6.587, 5.425, 0.006], [10.266, 7.695, 10.96], [8.977, 7.891, 6.301], [7.655, 8.996, 4.236], [3.057, 7.401, 1.435], [1.094, 6.195, 5.755], [2.593, 0.222, 10.797], [7.192, 1.856, 7.812], [2.431, 10.298, 1.44], [5.554, 6.563, 2.4], [4.595, 9.309, 3.117], [7.216, 10.104, 0.466], [5.12, 10.735, 10.372], [5.881, 8.145, 6.008], [5.73, 10.6, 7.355], [8.123, 6.526, 9.378], [5.302, 0.095, 1.895], [10.383, 4.809, 11.528], [3.202, 9.616, 6.009], [11.319, 8.238, 1.731], [5.844, 4.592, 8.645], [3.628, 6.739, 4.583], [6.892, 5.695, 6.249], [0.769, 8.627, 6.501], [7.71, 6.289, 3.748], [7.16, 1.432, 0.553], [10.325, 9.895, 4.231], [2.976, 4.14, 1.329], [8.245, 11.203, 6.042], [3.426, 7.455, 7.252], [0.782, 11.258, 5.423], [5.802, 0.905, 5.254], [7.767, 3.165, 5.474], [3.41, 0.178, 4.29], [5.384, 8.016, 0.036], [10.251, 5.578, 5.84], [8.268, 4.112, 8.148], [7.973, 3.301, 10.489], [2.829, 1.138, 1.885], [0.308, 1.26, 10.639], [1.383, 3.939, 10.618], [10.39, 9.586, 8.935], [0.863, 2.274, 1.243], [5.344, 8.429, 8.985], [7.94, 11.501, 2.852], [2.991, 1.032, 6.693], [0.84, 11.308, 8.271], [10.585, 5.672, 2.595], [9.929, 0.923, 4.324]], "Ta": [[9.059, 2.306, 8.499], [0.228, 8.992, 3.285], [11.363, 5.241, 4.229], [1.328, 0.331, 0.705], [11.295, 3.089, 11.144], [2.341, 7.652, 5.783], [4.09, 7.544, 2.972], [3.716, 11.035, 2.611], [7.198, 4.958, 9.812], [6.728, 3.918, 6.845], [4.196, 1.762, 5.336], [7.458, 7.312, 5.316], [10.833, 7.271, 6.373], [2.211, 2.978, 2.682], [6.314, 9.282, 10.511], [10.715, 6.443, 0.866], [4.764, 9.011, 7.305], [11.099, 11.174, 9.66], [8.612, 10.588, 4.352], [7.287, 5.785, 1.859], [2.02, 10.977, 6.795], [9.47, 7.946, 9.374]]}}, "structure_relaxed_by_dft": {"cubic_cell_side_angstrom": 11.442, "positions_angstrom": {"Ga": [[6.704, 0.326, 6.75], [9.318, 2.537, 5.216]], "Ge": [[3.426, 10.332, 9.958], [2.257, 5.093, 0.013], [0.019, 0.642, 3.97], [8.16, 2.74, 0.673], [6.795, 11.361, 1.388], [3.844, 7.494, 11.242]], "O": [[10.443, 3.845, 4.69], [0.122, 11.25, 2.391], [0.955, 6.182, 0.487], [10.401, 3.1, 9.322], [9.79, 1.956, 6.91], [9.337, 0.556, 9.39], [0.117, 10.405, 11.209], [10.76, 6.852, 7.994], [2.899, 8.811, 10.641], [0.967, 2.078, 3.927], [7.826, 3.973, 1.885], [3.493, 5.94, 10.527], [4.833, 3.177, 6.318], [2.134, 8.322, 3.805], [8.537, 6.848, 1.175], [3.668, 2.76, 3.779], [1.36, 4.62, 3.464], [3.16, 10.053, 8.256], [11.212, 7.638, 4.256], [7.899, 9.092, 9.289], [9.782, 2.188, 0.701], [6.528, 5.35, 11.436], [10.123, 7.552, 10.648], [8.954, 8.192, 6.762], [7.944, 8.71, 4.328], [3.093, 7.243, 1.399], [0.892, 6.191, 5.85], [2.634, 0.101, 10.903], [7.052, 1.808, 7.793], [2.042, 9.969, 1.857], [5.461, 6.416, 2.382], [4.628, 9.157, 3.08], [7.345, 10.134, 0.302], [5.155, 10.673, 10.137], [6.085, 7.961, 6.067], [5.679, 10.427, 7.351], [8.015, 6.445, 9.186], [5.065, 11.262, 1.491], [10.21, 4.78, 0.025], [3.318, 9.369, 5.924], [11.175, 8.26, 1.683], [5.727, 4.472, 8.61], [3.629, 6.506, 4.637], [6.856, 5.562, 6.267], [0.895, 8.786, 6.486], [7.576, 6.148, 3.731], [6.93, 1.546, 0.853], [10.393, 9.927, 4.091], [2.93, 4.15, 1.326], [8.211, 11.036, 6.016], [3.433, 7.253, 7.227], [0.939, 11.086, 5.125], [5.777, 0.898, 5.254], [7.602, 3.069, 5.419], [3.533, 0.088, 4.217], [5.51, 7.999, 0.1], [9.609, 6.221, 5.436], [8.18, 4.035, 8.076], [7.872, 3.186, 10.405], [2.661, 1.038, 1.934], [0.328, 1.268, 10.526], [1.359, 3.966, 10.484], [10.42, 9.46, 8.756], [0.832, 2.372, 1.204], [5.299, 8.23, 8.97], [7.58, 11.187, 2.932], [2.97, 0.884, 6.599], [0.809, 11.26, 8.097], [10.456, 5.74, 2.567], [9.755, 0.996, 4.245]], "Ta": [[8.922, 2.228, 8.483], [0.471, 9.122, 3.067], [11.232, 5.422, 4.215], [1.18, 0.41, 0.689], [11.163, 3.148, 11.025], [2.379, 7.47, 5.747], [4.014, 7.416, 3.01], [3.613, 10.805, 2.564], [7.124, 4.868, 9.711], [6.578, 3.795, 6.823], [4.136, 1.699, 5.306], [7.749, 7.022, 5.37], [10.737, 7.641, 6.291], [2.13, 3.011, 2.673], [6.359, 9.233, 10.328], [10.559, 6.52, 0.784], [4.848, 8.766, 7.208], [10.993, 11.06, 9.531], [8.597, 10.45, 4.321], [7.217, 5.77, 1.83], [1.987, 10.692, 6.702], [9.364, 7.828, 8.988]]}}, "run_times": ["melt and quench on the learned potential PET-MAD-S 1.6 (with VASP's single points, to correct its pressure), 6 runs (100 atoms): 6,638 to 13,135 s each on 4 vCPUs (AMD EPYC).", "r²SCAN+rVV10 relaxation in VASP, 6 runs (100 atoms): 957 to 4,287 s each on 16 vCPUs (AMD EPYC, Intel Xeon).", "r²SCAN response to a field in VASP, 4 runs (100 atoms): 2,995 to 4,108 s each on 16 vCPUs (AMD EPYC).", "r²SCAN+rVV10 force constants in VASP, 4 runs (100 atoms): 1,320 to 1,857 s each on 16 vCPUs (AMD EPYC, Intel Xeon).", "r²SCAN+rVV10 elastic constants in VASP, 6 runs (100 atoms): 2,215 to 3,425 s each on 16 vCPUs (AMD EPYC).", "HSE06 levels in VASP, 4 runs (100 atoms): 255 to 386 s each on 16 vCPUs (AMD EPYC, Intel Xeon).", "r²SCAN optical spectrum in VASP, 4 runs (100 atoms): 781 to 1,255 s each on 16 vCPUs (AMD EPYC, Intel Xeon).", "r²SCAN response to a field in VASP (again, by damped steps, as the Born charges had missed their sum rule) (100 atoms): 5,802 s on 16 vCPUs (AMD EPYC)."]}